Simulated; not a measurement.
{"formula": "K3Ag3As2", "space_group": "R-3m", "property": "point defect", "of": {"defect": "As vacancy"}, "method": {"name": "DD-RSH-CAM supercell at one k-point, with the atoms held where r²SCAN+rVV10 left them after a search in PBEsol, and corrected for its size", "program": "VASP 6.6.1, with our DFT code for the band gap and the permittivities, our DFT code for the step to the valence-band top, and pydefect 0.10.1 for the correction", "known_error": "Seven anion vacancies' levels were 0.2 eV from measured ones on average. Any check of this hybrid's levels against measurement, here or in the notes, used r²SCAN's step from the supercell's highest filled level to the valence-band top. None was repeated with the hybrid's own step, which is used here. That step is calculated in our DFT code, and is taken to be the same in VASP."}, "notes": ["Charges from +3 to −3 were calculated, in a supercell of 48 atoms whose images lie 11.5 Å apart. There, at one mean-value k-point, away from Γ, VASP relaxed 17 defect structures with PBEsol, and then, with r²SCAN+rVV10, the best at each charge that the defect held. A relaxation stops, often at its first step in the second functional, once it is predicted to gain under 4 meV more in the first or 8 meV in the second, and that gain is counted. One that runs out of steps may have up to 50 meV left. The size correction (after Kumagai and Oba) uses a static permittivity of 11.6 to 11.9 by axis.", "The remaining notes are on the crystal's structure and ground state.", "The gap in r²SCAN+rVV10 is typically 20 to 30% too narrow, by our tests."], "values": {"host_band_gap_eV": 2.05, "stable_charges": [1, 0], "transition_levels": [{"charges": "+1/0", "above_valence_band_eV": 1.77, "below_conduction_band_eV": 0.28}]}, "structure": {"cell": {"a": 5.909, "c": 21.313}, "sites": [["K", "3a", 0, 0, 0], ["K", "6c", 0, 0, 0.4089], ["Ag", "9d", 0.5, 0, 0.5], ["As", "6c", 0, 0, 0.2557]], "relaxed_in": "r²SCAN+rVV10", "starting_structure": "a measured one from the Crystallography Open Database"}, "ground_state": {"method": "r²SCAN+rVV10", "program": "our DFT code", "energy_above_hull_meV_per_atom": 0, "magnetic_order": "none"}, "notes_on_the_results": {"notes": ["VASP then ran DD-RSH-CAM on six of the defect's structures and on the perfect cell, with the atoms held. Those are the states that were stable in r²SCAN or might become so, and the hybrid hasn't tested any other charge. The valence-band top is the perfect cell's highest level, moved by DD-RSH-CAM's own step from its k-point to the true top, and the gap of 2.0 eV is DD-RSH-CAM's by our DFT code. The step from the perfect cell's highest filled level to the valence-band top is 0.15 eV, by two DD-RSH-CAM runs in our DFT code on r²SCAN+rVV10's structures: the perfect supercell at its one k-point, and the crystal's own cell on a k-mesh. Having only one k-point shifts that level, usually downwards through the exact exchange, and counting the step from it cancels that error. DD-RSH-CAM's share of exact exchange falls from 100% at short range to 13% at long range, which is the inverse of the crystal's electronic permittivity, and is half way between at 0.4 Å.", "As the Fermi level rises through the gap, the defect's charge goes from +1 to 0. (+1/0) lies 1.77 eV above the valence-band top and 0.28 eV below the conduction-band bottom. No negative state was found to be stable in the gap (though the crossing (0/−1) lies only 0.16 eV inside the conduction band).", "Counting from the valence-band top, the study from r²SCAN+rVV10's energies, in HSE06's gap of 1.6 eV, has (+1/0) at 1.49 eV. That puts (+1/0) 0.15 eV below HSE06's conduction-band bottom.", "At a charge of +1, its 3 nearest Ag (at first 2.55 Å away) move by under 0.05 Å on average. At a charge of 0, with one unpaired electron and 63% of the atoms' spin on two As, two Ag and three K, its 3 nearest Ag (at first 2.55 Å away) move about 0.05 Å inwards."]}, "run_times": {"this_property": ["Our DFT code, r²SCAN DFPT permittivity and Born charges with their ground state (8 atoms, 128 k-points, further k-points of its own for the field's response): 22 s on 16 vCPUs (AMD EPYC).", "Our DFT code, RPA@r²SCAN dielectric matrix at one q-point with its ground state (8 atoms, 4 k-points, 896 empty bands, 150 eV screening cutoff): 22 s on 16 vCPUs (Intel Xeon).", "Our DFT code, DD-RSH-CAM single point (8 atoms, 108 k-points): 79 s on 16 vCPUs (Intel Xeon).", "Our DFT code, DD-RSH-CAM's screened stand-in single point with band energies (8 atoms, 108 k-points, bands at 2 k-points): 73 s on 16 vCPUs (AMD EPYC).", "Our DFT code, r²SCAN single point, 2 runs (8 atoms): 6 s (50 k-points) and 6 s (196 k-points) on 4 vCPUs (AMD EPYC).", "Our DFT code, r²SCAN single point with band energies, 2 runs (8 atoms, 50 k-points): 4 s (bands at 12 k-points) and 7 s (bands at 48 k-points) on 4 vCPUs (AMD EPYC).", "Our DFT code, HSE06 single point with band energies (8 atoms, 108 k-points, bands at 2 k-points): 78 s on 16 vCPUs (AMD EPYC).", "Our DFT code, r²SCAN single point with band energies (8 atoms, 108 k-points, bands at 4 k-points): 8 s on 4 vCPUs (AMD EPYC).", "Our DFT code, r²SCAN DFPT Γ-point phonons, permittivity and Born charges with their ground state (8 atoms, 128 k-points, further k-points of its own for the field's response): 62 s on 16 vCPUs (AMD EPYC).", "pydefect, finite-size charge corrections, 25 runs: 2 to 4 s each on 4 vCPUs, summing to 62 s.", "Our DFT code, DD-RSH-CAM single point of the perfect supercell for the step to the valence-band top (48 atoms, 1 k-point): 32 s on 16 vCPUs (Intel Xeon).", "Our DFT code, DD-RSH-CAM single point with band edges for the step to the valence-band top (8 atoms, 100 k-points): 27 s on 16 vCPUs (Intel Xeon).", "Its runs, timed or not, include those on the perfect crystal, and the semilocal search for the defect's structures."]}}